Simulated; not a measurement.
{"formula": "C18H16MnN5O4", "space_group": "P-1", "property": "refractive index and optical absorption", "method": {"name": "r²SCAN+rVV10 by independent particles, moved to HSE06's gap, without excitons, local fields, phonons or spin–orbit coupling", "program": "dft", "known_error": "We have no test on magnets, and in our tests on 54 other crystals with direct gaps over 1.2 eV, it missed the refractive index measured below the gap by 3% on average."}, "notes": ["In a magnet one shift for all transitions is crude, and those within an ion's own shell, which colour many such crystals, are missing. Local fields would lower the index and the absorption most for light polarised perpendicular to its chains.", "The onsets share the error of HSE06's gap. In our tests on 44 magnetic insulators of 3d metals, HSE06 missed the measured gap, mostly an edge of absorption, by 0.7 eV on average, and was usually too wide.", "The remaining notes are on the crystal's structure and ground state.", "r²SCAN makes azides too stable beside N₂. So an azide can seem stable though the real one would release energy by giving off N₂.", "Without a U, the gap in r²SCAN+rVV10 of a compound with moments on an open d shell can be several times too narrow.", "r²SCAN+rVV10 can choose the wrong magnetic order, or give one to a crystal that really has none."], "caution": "Some of these results are doubtful; see the notes after them.", "structure": {"cell": {"a": 6.226, "b": 6.582, "c": 11.727, "alpha": 79.23, "beta": 82.77, "gamma": 60.38}, "sites": [["Mn", "1a", 0, 0, 0], ["C", "2i", 0.018, 0.9569, 0.7533], ["C", "2i", 0.1428, 0.0946, 0.7168], ["C", "2i", 0.1814, 0.158, 0.5979], ["C", "2i", 0.1542, 0.2525, 0.1407], ["C", "2i", 0.1719, 0.2484, 0.2702], ["C", "2i", 0.2376, 0.1567, 0.801], ["C", "2i", 0.3122, 0.2789, 0.5611], ["C", "2i", 0.3731, 0.2776, 0.761], ["C", "2i", 0.4093, 0.3366, 0.6436], ["O", "2i", 0.0394, 0.1233, 0.3283], ["O", "2i", 0.2124, 0.1025, 0.9133], ["N", "1e", 0.5, 0.5, 0], ["N", "2i", 0.0421, 0.1018, 0.1408], ["N", "2i", 0.3266, 0.6272, 0.0529], ["H", "2i", 0.0358, 0.4293, 0.0964], ["H", "2i", 0.1077, 0.1093, 0.5351], ["H", "2i", 0.0795, 0.4223, 0.2972], ["H", "2i", 0.3409, 0.3257, 0.4692], ["H", "2i", 0.3333, 0.1805, 0.0942], ["H", "2i", 0.36, 0.1476, 0.3002], ["H", "2i", 0.4513, 0.319, 0.8252], ["H", "2i", 0.5155, 0.4285, 0.6155]], "relaxed_in": "r²SCAN+rVV10", "starting_structure": "a measured one from the Crystallography Open Database"}, "values": {"refractive_index_at_long_wavelengths": 1.84, "electronic_permittivity": 3.4, "refractive_index_at_589_nm": 1.91, "refractive_index_at_589_nm_by_polarisation": {"at 58° from a": 1.71, "at 34° from b": 1.9, "at 42° from c": 2.09}, "birefringence_at_long_wavelengths": 0.339, "birefringence_at_589_nm": 0.371, "abbe_number": 18, "onset_of_direct_absorption_at_1_per_μm_eV": 3.63, "onset_above_band_gap_eV": 0.58, "onset_of_direct_absorption_at_10_per_μm_eV": 3.79, "direct_absorption_at_589_nm_per_μm": 0, "efficiency_of_an_ideal_solar_cell_0.5_μm_thick_by_direct_absorption_percent": 1.1}, "ground_state": {"method": "r²SCAN+rVV10", "program": "dft", "energy_above_hull_meV_per_atom": 254, "magnetic_order": "antiferromagnetic"}, "notes_on_the_results": {"notes": ["Every transition is moved up by 1.32 eV, which makes the least direct gap 3.11 eV, as in HSE06. The band gap in HSE06 is 3.05 eV, and without phonons nothing is absorbed between the two.", "The transition across r²SCAN+rVV10's least direct gap is weak: its Kane energy 2|p|²/m is 0.01 eV, as a mean over polarisations. The first transition at that point whose mean Kane energy is 1 eV or more lies 1.47 eV higher.", "Direct absorption that is under 1 per μm, but can still matter in a thick piece, begins at the least direct gap of 3.11 eV.", "Some polarisation reaches 1 per μm at 3.13 eV, but from 3.22 to 3.53 eV none does, and only at 3.73 eV do they all. The first polarisation lies at 44° from b and the last at 29° from a, 76° apart. In between, the strongest absorption falls back to 0.00 per μm, at 3.44 eV.", "Up to 10 eV, the mean ε₂, smoothed, has 6 peaks, of which the lowest in energy and the most prominent are 1.1 at 3.9 eV, 3.7 at 5.3 eV, 3.6 at 5.8 eV and 4.3 at 7.4 eV.", "Sunlight (AM1.5G) offers 1.6 mA/cm² above the band gap of 3.05 eV, of which a film 500 nm thick on a mirror, with no reflection at its front, absorbs 0.4 by direct transitions. With only the radiative loss of a perfect absorber with that gap, a film's efficiency would be 1.1%.", "A weaker band lies below the main absorption, and the onset at 1 per μm may be either's.", "The remaining notes are on the crystal's structure and ground state.", "Its volume ends 6% smaller than in the measured structure from which it began. The calculation leaves out thermal and zero-point expansion."]}, "run_times": {"this_property": ["HSE06 single point with band energies (88 atoms, 12 k-points, bands at 8 k-points, spin-polarised): 2.8 min on 32 vCPUs (AMD EPYC).", "r²SCAN+rVV10 single point with independent-particle optics, 2 runs (88 atoms, 54 k-points, spin-polarised): 2.3 min (1 k-point for the optics, 122 empty bands) and 90 min (214 empty bands) on 16 vCPUs (AMD EPYC).", "Together these used 26 vCPU-hours."]}}